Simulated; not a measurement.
{"formula": "Cs4OsH6", "space_group": "Im-3m", "property": "plasma frequency and Fermi velocity", "method": {"name": "r²SCAN+rVV10", "program": "The DFT code and BoltzTraP2 26.3.1", "known_error": "In our tests on 28 metals, its plasma frequencies missed the measured ones by 13% in the median and were mostly too high, most of all in the magnets Fe and FeSn, at 1.7 and 2.6 times the measured."}, "notes": ["BoltzTraP2 interpolated the bands from 125 irreducible k-points. The sums over the Fermi surface are at 300 K, without spin–orbit coupling, averaged over magnetic domains. The plasma frequency is Drude's, unscreened. All electrons are taken to have one mean free path λ, which isn't calculated. Correlations that make electrons heavier are left out.", "These are the figures of the magnetic order that is given, and can change much with that order.", "The remaining notes are on the crystal's structure and ground state.", "r²SCAN+rVV10 can give a metal moments that are too large, or that the real one lacks, and can choose the wrong order."], "caution": "The crystal's structure or ground state is in some doubt; see the notes after the results.", "structure": {"cell": {"a": 8.511}, "sites": [["Cs", "8c", 0.25, 0.25, 0.25], ["Os", "2a", 0, 0, 0], ["H", "12e", 0.2057, 0, 0]], "relaxed_in": "r²SCAN+rVV10", "starting_structure": "a calculated one, made by putting other elements into a structure from the Materials Project or the Crystallography Open Database and relaxing it with the learned potential PET-OMat"}, "values": {"plasma_frequency_eV": 1.71, "rms_fermi_velocity_1e5_m_per_s": 2.82, "resistivity_times_mean_free_path_1e-16_ohm_m2": 58.5, "spin_polarisation_of_current_percent": -10}, "ground_state": {"method": "r²SCAN+rVV10", "program": "dft", "energy_above_hull_meV_per_atom": 146, "magnetic_order": "ferromagnetic", "kind_of_order_is_decided_in_this_method": false}, "notes_on_the_results": {"notes": ["The mean plasma frequency is 1.15 eV for the majority spin and 1.27 eV for the minority spin, which add in squares. In these sums the two spins have 0.05 and 0.34 states per eV and atom, with root-mean-square velocities of 5.24 and 2.24 × 10⁵ m/s. With one relaxation time, the current's spin polarisation is 10%, in favour of the minority spin.", "The remaining notes are on the crystal's structure and ground state.", "Another structure of this formula, one built by analogy with a form of Li₄OsH₆, in space group R-3c, lies 56 meV per atom below the crystal.", "The magnetic order is undecided, since the lowest states are too close to rank with confidence.", "A distortion to a lower symmetry strains the crystal by up to 1.0% and shifts atoms by up to 0.02 Å, which is averaged out in the structure that is given.", "Spin–orbit coupling takes the ground state's largest spin moment from 0.20 to 0.12 μB."]}, "run_times": {"this_property": ["r²SCAN+rVV10 single point with band energies, 3 runs (11 atoms, 288 k-points, spin-polarised): from 14 s (bands at 320 k-points) to 22 s (bands at 125 k-points) on 16 vCPUs, summing to 57 s.", "BoltzTraP2, band interpolation and Boltzmann transport, 2 runs (11 atoms, 7 bands): 5 s (57 irreducible k-points) and 5 s (125 irreducible k-points) on 4 vCPUs (AMD EPYC).", "Together these used 16 vCPU-minutes."]}}